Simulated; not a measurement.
{"formula": "Pt2AuAl4", "space_group": "C2/m", "property": "relaxed structure and formation energy", "method": {"name": "r²SCAN", "program": "dft", "known_error": "On alloys and other crystals with few anions or none in our tests, it missed measured formation enthalpies by 0.05 eV per atom and volumes by 1.5% on average. Its competing phases and elements may have used any of our builds. Put on one zero, their energies agreed within 0.13 meV per atom in nine of ten, but about one magnetic run in fifty ended in another state."}, "notes": ["The values with spin–orbit coupling rest on a further run, with no atom moved. All the others leave it out.", "The hull is built from a list of measured and predicted phases of these elements, in the same method. Most of those were relaxed by a learned potential and then loosely by DFT, which in a few left the potential's cell as it was.", "In our tests the cohesive energies of 22 transition metals missed by 0.4 eV per atom on average, and a compound carries its elements' errors in proportion.", "The states at the Fermi level are averaged over about 0.1 eV.", "A label such as Al1 counts that element's sites, in the structure's order.", "The formation energy is relative to fcc Pt, fcc Au and fcc Al.", "Our list of phases has no other structure of this formula, so none was compared."], "structure": {"cell": {"a": 7.323, "b": 3.614, "c": 9.38, "beta": 104.13}, "sites": [["Pt", "4i", 0.0951, 0, 0.3026], ["Au", "2a", 0, 0, 0], ["Al", "4i", 0.1809, 0, 0.585], ["Al", "4i", 0.36, 0, 0.1613]], "relaxed_in": "r²SCAN", "before_relaxation": {"source": "a calculated one from the Alexandria database", "space_group": "C2/m", "cell": {"a": 7.219, "b": 3.721, "c": 9.483, "beta": 104.2}, "sites": [["Pt", "4i", 0.0958, 0, 0.3028], ["Au", "2a", 0, 0, 0], ["Al", "4i", 0.1846, 0, 0.5849], ["Al", "4i", 0.3653, 0, 0.1602]]}}, "values": {"formation_energy_eV_per_atom": -0.775, "energy_above_hull_meV_per_atom": 115, "cohesive_energy_eV_per_atom": 4.94, "band_gap_eV": 0.0, "states_at_fermi_level_per_eV_per_atom": 0.3, "unenhanced_sommerfeld_coefficient_mJ_per_K2_per_mol_of_atoms": 0.72, "density_g_per_cm3": 9.59, "volume_Å3_per_atom": 17.19, "magnetic_order": "none", "formation_energy_with_spin_orbit_eV_per_atom": -0.773, "band_gap_with_spin_orbit_eV": 0.0, "states_at_fermi_level_with_spin_orbit_per_eV_per_atom": 0.3, "dimensions_of_bonding": 3, "is_polar": false, "nearest_neighbours_Å": {"Pt–Al": 2.49, "Au–Al": 2.7}, "neighbours": {"Pt": "7 Al at 2.49 to 2.62 Å and 1 Au at 2.75 Å", "Au": "6 Al (2 at 2.70 and 4 at 2.71 Å) and 2 Pt at 2.75 Å", "Al1": "4 Pt (2 at 2.49, 1 at 2.50 and 1 at 2.57 Å) and 5 Al (1 at 2.74, 2 at 2.76 and 2 at 3.06 Å)", "Al2": "3 Pt (1 at 2.60 and 2 at 2.62 Å), 3 Au (1 at 2.70 and 2 at 2.71 Å) and 2 Al at 3.06 Å"}, "shortest_distances_of_other_pairs_Å": {"Pt–Pt": 3.61, "Au–Au": 3.61}, "lowest_mixture_of_other_formulas": [{"formula": "Pt2Al3", "space_group": "P-3m1", "share_of_atoms": 0.714, "formation_energy_eV_per_atom": -1.083, "structure_is_from": "the Materials Project"}, {"formula": "Au7Al4", "space_group": "P2_1/m", "share_of_atoms": 0.157, "formation_energy_eV_per_atom": -0.349, "structure_is_from": "our own calculations"}, {"formula": "AuAl2", "space_group": "Fm-3m", "share_of_atoms": 0.129, "formation_energy_eV_per_atom": -0.483, "structure_is_from": "the Materials Project"}], "energy_above_that_mixture_meV_per_atom": 115}, "notes_on_the_results": {"notes": ["DFT reaches this structure both by itself and after a learned potential has taken the relaxation's first steps. No distortion of lower symmetry was looked for, except any that an order of spins or orbitals brings, so the crystal may be unstable against one.", "No lower state came from starting with parallel spins."]}, "run_times": {"relaxation_and_ground_state": ["The learned potential PET-MAD, first guess at the structure, which DFT may not use (7 atoms): 11 s on 4 vCPUs (AMD EPYC).", "r²SCAN single point, 5 runs (7 atoms): from 11 s (288 k-points, light settings) to 21 s (288 k-points, spin-polarised, light settings) on 4 vCPUs (Intel Xeon), summing to 78 s.", "r²SCAN single point (7 atoms, 784 k-points): 6 s on 16 vCPUs (AMD EPYC).", "r²SCAN relaxation, 4 runs (7 atoms): from 10 s (288 k-points, 9 steps) to 14 s (300 k-points, 9 steps) on 16 vCPUs, summing to 47 s.", "r²SCAN relaxation (7 atoms, 120 k-points, 5 steps): 16 s on 4 vCPUs (Intel Xeon).", "r²SCAN single point with band energies (7 atoms, 405 k-points, bands at 482 k-points): 8 s on 16 vCPUs (AMD EPYC).", "r²SCAN single point with density of states (7 atoms, 144 k-points, 1,152-point k-mesh for the density of states): 10 s on 16 vCPUs (Intel Xeon).", "r²SCAN+SOC single point with density of states (7 atoms, 144 k-points, 1,152-point k-mesh for the density of states): 15 s on 16 vCPUs (AMD EPYC).", "Together these used 30 vCPU-minutes."]}}